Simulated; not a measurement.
{"formula": "AcHBrCl", "space_group": "R3m", "property": "spin–orbit splittings at the band edges", "method": {"name": "r²SCAN with spin–orbit coupling", "program": "dft", "known_error": "In our tests on 11 semiconductors with no atom heavier than tellurium, r²SCAN's split-off energies were typically 5% under the measured ones (in Carrier and Wei, arXiv:cond-mat/0403409), while its gaps are usually too narrow, and its spin splittings have had only one test against measurement (Sakano et al., arXiv:1205.3005)."}, "notes": ["The bands, and so the gap, were made self-consistent with spin–orbit coupling, with no atom moved.", "Coordinates of k are in the reciprocal axes of the conventional cell.", "The remaining notes are on the crystal's structure and ground state.", "The gap of a halide in r²SCAN+rVV10 is typically 25 to 35% too narrow, by our tests."], "structure": {"cell": {"a": 4.258, "c": 19.942}, "sites": [["Ac", "3a", 0, 0, 0], ["H", "3a", 0, 0, 0.3342], ["Br", "3a", 0, 0, 0.7675], ["Cl", "3a", 0, 0, 0.5786]], "relaxed_in": "r²SCAN+rVV10", "starting_structure": "a calculated one from the Alexandria database"}, "values": {"r²SCAN_gap_without_the_coupling_eV": 4.92, "r²SCAN_gap_with_the_coupling_eV": 4.83, "valence_top_at": "near k = (0, 0.2, 0.22)", "conduction_bottom_at": "zone-boundary point k = (0, 0, 1.5)", "valence_spin_splitting_meV": 140, "conduction_spin_splitting_meV": 0, "conduction_spin_splitting_coefficient_α_eV_Å": "under 0.05"}, "ground_state": {"method": "r²SCAN+rVV10", "program": "dft", "energy_above_hull_meV_per_atom": 9, "magnetic_order": "none"}, "notes_on_the_results": {"notes": ["Without the coupling, neither edge is a threefold level that lies clear of the other bands, so no split-off energy is given.", "Spins at the valence edge: the band's two branches lie 143 meV apart. The edge is a valley away from the k-points at which time reversal makes them meet, so it has no linear coefficient. Of such points the band comes nearest to the edge at the zone-boundary point k = (0, 0.5, 1), 103 meV lower, near which its branches part by 2αk, with α of 0.08 eV Å along [1 0 0], 0.06 roughly along [1 1 3], and next to nothing at right angles to both.", "Spins at the conduction edge: the band's two branches lie within 1 meV of each other. Near the zone-boundary point k = (0, 0, 1.5) they have no splitting that is linear in k, or one with a coefficient under 0.05 eV Å. The fit gives about 0.015, which is too small to be resolved here."]}, "run_times": {"this_property": ["r²SCAN single point, 2 runs (4 atoms): 3 s (108 k-points) and 5 s (392 k-points) on 4 vCPUs (AMD EPYC).", "r²SCAN single point with band energies, 3 runs (4 atoms, 108 k-points): from 3 s (bands at 22 k-points) to 6 s (bands at 69 k-points) on 4 vCPUs (AMD EPYC), summing to 14 s.", "r²SCAN+SOC single point with band energies (4 atoms, 108 k-points, with a search for the band edges over many further k-points): 25 s on 16 vCPUs (Intel Xeon).", "Together these used 8.1 vCPU-minutes."]}}